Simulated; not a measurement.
{"formula": "BaAlBi2", "space_group": "P4/nmm", "property": "electric field gradients and quadrupole couplings", "method": {"name": "r²SCAN+rVV10", "program": "dft", "known_error": "In our tests on 74 crystals, 83 quadrupole couplings of various elements lay typically 10% from the measured ones, and within 25% four times in five, though small ones can be far off."}, "notes": ["The gradients are for atoms at rest. Vzz is the tensor's principal value of largest size. A coupling is the size of eQVzz/h, for the isotope's tabulated quadrupole moment Q (Stone, IAEA, INDC(NDS)-0833, 2021, and for Bi arXiv:2503.19488). A site's number counts its element's sites in the structure's order. The gradients are calculated with harder PAW data than usual, which can change the gradients at elements other than Bi by about a tenth.", "Spin–orbit coupling is left out, which can move the gradients at and beside Bi. In our tests it moved some heavy elements' by next to nothing, and Bi's in Bi₂Se₃ by over half."], "caution": "Some of these results are doubtful; see the notes after them.", "values": {"sites": {"Ba": {"Vzz_1e21_V_per_m2": 7.39, "asymmetry": 0.0, "isotope": "137Ba", "quadrupole_coupling_size_MHz": 42.2, "highest_NQR_line_MHz": 21.1}, "Al": {"Vzz_1e21_V_per_m2": -2.36, "asymmetry": 0.0, "isotope": "27Al", "quadrupole_coupling_size_MHz": 8.35, "highest_NQR_line_MHz": 2.51}, "Bi1": {"Vzz_1e21_V_per_m2": -46.8, "asymmetry": 0.0, "Vzz_axis": "along c", "isotope": "209Bi", "quadrupole_coupling_size_MHz": 478, "highest_NQR_line_MHz": 79.7}, "Bi2": {"Vzz_1e21_V_per_m2": 29.0, "asymmetry": 0.0, "Vzz_axis": "along c (towards a neighbouring Al)", "isotope": "209Bi", "quadrupole_coupling_size_MHz": 296, "highest_NQR_line_MHz": 49.3}}}, "structure": {"origin_choice": 2, "cell": {"a": 5.067, "c": 10.813}, "sites": [["Ba", "2c", 0.25, 0.25, 0.3], ["Al", "2c", 0.25, 0.25, 0.8643], ["Bi", "2a", 0.75, 0.25, 0], ["Bi", "2c", 0.25, 0.25, 0.6234]], "relaxed_in": "r²SCAN+rVV10", "starting_structure": "a calculated one from the Alexandria database"}, "ground_state": {"method": "r²SCAN+rVV10", "program": "dft", "energy_above_hull_meV_per_atom": 98, "magnetic_order": "none"}, "notes_on_the_results": {"notes": ["By Löwdin's projections, Bi1's p orbital along the axis of Vzz holds 1.25 electrons, and the two across it 1.02 each on average; Bi2's p orbital along the axis of Vzz holds 1.07 electrons, and the two across it 1.29 each on average. These counts move charge from anions to cations, so they compare only between sites with like neighbours, and to about 0.03 electron. In our tests such counts followed large changes of a gradient, but not always those of about 10%.", "At Ba and Al, a coarser mesh of k-points may change the gradient by up to a quarter, or by 0.04 × 10²¹ V/m² where it is small."]}, "run_times": {"this_property": ["r²SCAN+rVV10 single point with electric field gradients, 2 runs (8 atoms, 800 eV cutoff): 34 s (648 k-points) and 48 s (1,440 k-points) on 16 vCPUs (Intel Xeon).", "r²SCAN+rVV10 single point (8 atoms, 294 k-points): 38 s on 4 vCPUs (Intel Xeon).", "Together these used 24 vCPU-minutes."]}}